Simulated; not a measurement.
{"formula": "C26H26Br2CuN6O2S2", "space_group": "P-1", "property": "effective masses", "method": {"name": "r²SCAN+rVV10 without spin–orbit coupling or phonons, as the bare bands' conductivity masses, averaged over each edge's carriers at 300 K", "program": "The DFT code and BoltzTraP2 26.3.1"}, "notes": ["A carrier's mass is the harmonic mean over directions.", "The distance to the next band is the least at one k-point, among the states within 0.1 eV of the edge.", "A density-of-states mass is that of one band with both spins which would hold as many carriers.", "The moments are held in their order, which a real crystal may have lost at 300 K. Another order, even of nearly the same energy, can halve or double a heavy mass.", "Values are capped at 50 mₑ. A heavier mass is only rough, and the interpolation's noise can make it far too light.", "Coordinates of k are in the reciprocal axes of the conventional cell.", "The remaining notes are on the crystal's structure and ground state.", "r²SCAN binds monovalent Cu in oxides too weakly against divalent Cu and the metal, by about 0.1 eV for each Cu atom in our test against measurement. So it makes Cu₂O unstable against CuO and Cu, though the real one is stable. r²SCAN binds monovalent Cu in halides too weakly against divalent Cu and the metal, by 0.3 to 0.5 eV for each Cu atom in our tests against measurement. So it makes the real CuCl, CuBr and CuI unstable, and halides with less Cu too stable.", "Without a U, the gap in r²SCAN+rVV10 of a compound with moments on an open d shell can be several times too narrow.", "r²SCAN+rVV10 can choose the wrong magnetic order, or give one to a crystal that really has none."], "caution": "Some of these results are doubtful; see the notes after them.", "values": {"electron_mass_mₑ": "over 50", "electron_masses_by_direction_mₑ": {"at 7° from [1−10]": "over 50", "at 10° from [110]": "over 50", "normal to the ab plane": "over 50"}, "electron_density_of_states_mass_mₑ": 10, "effective_density_of_conduction_states_at_300_K_per_cm3": 8e+20, "conduction_bottom_at": "zone-boundary point k = (0, 0.5, 0)", "distance_to_the_next_conduction_band_of_its_spin_eV": 1.44, "distance_to_the_conduction_bottom_of_the_other_spin_eV": 1.44, "hole_mass_mₑ": 6.6, "hole_masses_by_direction_mₑ": {"at 4° from b": 2.8, "at 13° from the normal to the bc plane": 11, "at 2° from the normal to the ab plane": "over 50"}, "hole_density_of_states_mass_mₑ": 5.8, "effective_density_of_valence_states_at_300_K_per_cm3": 3.5e+20, "valence_top_at": "zone-boundary point k = (0.5, 0, 0)", "distance_to_the_next_valence_band_of_its_spin_eV": 0.22, "distance_to_the_valence_top_of_the_other_spin_eV": 0.01}, "structure": {"cell": {"a": 7.768, "b": 8.13, "c": 12.315, "alpha": 104.65, "beta": 92.53, "gamma": 117.33}, "sites": [["N", "2i", 0.0428, 0.8207, 0.0669], ["N", "2i", 0.2966, 0.8317, 0.9647], ["N", "2i", 0.3645, 0.8883, 0.7961], ["H", "2i", 0.0727, 0.1313, 0.3835], ["H", "2i", 0.1405, 0.4203, 0.7448], ["H", "2i", 0.1359, 0.4967, 0.2168], ["H", "2i", 0.1571, 0.6171, 0.4114], ["H", "2i", 0.1868, 0.2156, 0.8477], ["H", "2i", 0.1917, 0.9185, 0.3849], ["H", "2i", 0.2411, 0.377, 0.3935], ["H", "2i", 0.2368, 0.6021, 0.6048], ["H", "2i", 0.3128, 0.1987, 0.3477], ["H", "2i", 0.336, 0.6203, 0.0772], ["H", "2i", 0.4019, 0.2052, 0.7464], ["H", "2i", 0.4006, 0.7861, 0.9543], ["H", "2i", 0.4499, 0.8238, 0.8029], ["Cu", "1a", 0, 0, 0], ["C", "2i", 0.0434, 0.3674, 0.8029], ["C", "2i", 0.0709, 0.2528, 0.8596], ["C", "2i", 0.1086, 0.5891, 0.1766], ["C", "2i", 0.1839, 0.7725, 0.0446], ["C", "2i", 0.2093, 0.7454, 0.4849], ["C", "2i", 0.2226, 0.6586, 0.0994], ["C", "2i", 0.2287, 0.916, 0.4698], ["C", "2i", 0.2275, 0.2431, 0.4043], ["C", "2i", 0.2499, 0.8847, 0.8759], ["C", "2i", 0.2536, 0.7359, 0.5927], ["C", "2i", 0.2961, 0.0824, 0.5639], ["C", "2i", 0.3197, 0.9019, 0.6865], ["C", "2i", 0.344, 0.0753, 0.6731], ["O", "2i", 0.1141, 0.925, 0.8674], ["S", "2i", 0.3294, 0.3051, 0.5521], ["Br", "2i", 0.3923, 0.3181, 0.1194]], "relaxed_in": "r²SCAN+rVV10", "starting_structure": "a measured one from the Crystallography Open Database"}, "ground_state": {"method": "r²SCAN+rVV10", "program": "dft", "energy_above_hull_meV_per_atom": 194, "magnetic_order": "ferromagnetic", "kind_of_order_is_decided_in_this_method": false}, "notes_on_the_results": {"notes": ["Electrons, whose edge lies at the zone-boundary point k = (0, 0.5, 0): 80 mₑ at 7° from [1−10], 120 at 10° from [110] and 3800 normal to the ab plane, with a harmonic mean of 140. Their density-of-states mass, that of one band with both spins which would hold as many carriers as all their valleys do, is 10.1 mₑ. At the edge's own wavevector, the next band of its spin lies 1.68 eV higher. Among the states within 0.1 eV of the edge, that vertical distance falls to about 1.44 eV. The other spin's edge lies about 1.44 eV higher.", "Holes, whose edge lies at the zone-boundary point k = (0.5, 0, 0): 2.79 mₑ at 4° from b, 10.6 at 13° from the normal to the bc plane and 230 at 2° from the normal to the ab plane, with a harmonic mean of 6.57. Their density-of-states mass, that of one band with both spins which would hold as many carriers as all their valleys do, is 5.83 mₑ. At the edge's own wavevector, the next band of its spin lies 0.44 eV lower. Among the states within 0.1 eV of the edge, that vertical distance falls to about 0.22 eV. The other spin's edge lies about 0.01 eV lower.", "The gap of these bands, 1.07 eV, is well under HSE06's, 2.59, but HSE06 can overstate the gaps of such compounds, so either may be the nearer.", "The remaining notes are on the crystal's structure and ground state.", "The magnetic order is undecided, since the lowest states are too close to rank with confidence. The spins lie 7.8 Å or more apart and hardly couple, so they would be paramagnetic at all but the lowest temperatures."], "on_the_method": {"known_error": "We have no test on magnets or on crystals of molecules or on bands as narrow as its electrons' and holes', whose masses depend strongly on the functional, and whose real carriers often hop as small polarons."}}, "run_times": {"this_property": ["r²SCAN+rVV10 single point with band energies, 5 runs (65 atoms, 80 k-points, spin-polarised): from 84 s to 5.1 min (both of those: bands at 320 k-points) on 16 vCPUs, summing to 11 min.", "BoltzTraP2, band interpolation and Boltzmann transport (65 atoms, 6 bands, 311 irreducible k-points): 2 s on 4 vCPUs (AMD EPYC).", "Together these used 3.0 vCPU-hours."]}}